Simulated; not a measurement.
{"material": "amorphous Hf₀.₇Si₀.₃O₂ on InGaAs₂", "family": "amorphous insulators on silicon, germanium and other cubic channels", "design": {"channel": "InGaAs2", "host": "Hf", "guest": "Si", "share": 0.3, "nitrogen": 0}, "what": "one periodic stack of amorphous Hf₀.₇Si₀.₃O₂ and InGaAs₂(001), with two interfaces", "formula": "Ga24Hf33In24As40O106Si14", "method": "A stack is periodic, with two abrupt interfaces on InGaAs₂(001), and has no native oxide, interlayer, hydrogen or fixed charge. Both of the channel's faces end in Ga and In. The insulator has just enough extra anions to take the electrons of the faces' cut bonds. The channel is an unstrained, ordered cell of eight atoms, and not a random alloy. The insulator was melted and quenched between the faces by the learned potential PET-MAD, with every mass set to 25 u, under restraints that keep the channel whole, its back bonds free of anions, the anions apart and the film unpolarised. Then r²SCAN relaxed it for up to about eight steps at one k-point, with the channel's inner planes held, and lined up the two sides by the potentials at their atoms. The insulator's edges are medians over 6 cells of the glass alone, which PET-MAD quenched and r²SCAN relaxed. They are from PBE0 with 1/ε∞ of exact exchange, in one snapshot of PET-MAD's zero-point and 300 K vibrations. The channel's edges are HSE06's at r²SCAN's lattice, with the valence edge raised as spin–orbit coupling raises r²SCAN's. The code is our DFT code, but for the channel's lattice and spin–orbit shift and the glass's ε∞, which are VASP's.", "check_against_measurements": {"summary": "This method failed its check, against internal photoemission from one group on 12 channels and photoemission from seven groups on silicon. Between channels, a change in the insulator's conduction edge over the channel's valence edge was 0.68 eV off (root mean square), where 0.5 was allowed and predicting no change gives 0.70. A change of insulator was 0.69 eV off for electrons, against 0.64, and 0.87 for holes, against 0.92. Without silica, both were about twice as far off as predicting no change. Against internal photoemission, the conduction edges of insulators other than silica lay 0.5 eV too low on silicon, on average, and 0.5 eV too high on germanium. Barriers for holes were 0.7 eV too high on average, and Al₂O₃'s and HfO₂'s on silicon 0.9 to 2.3 eV too high. Nine of the alloy channels weren't compared, SiGe among them. The channel's gap, which the barrier for electrons subtracts, is unchecked, as are the density, the permittivity and the bonds.", "properties": {}}, "caveats": ["The potential feels no long-range field, and it sets where the ions near the interface end up, and so the interface's dipole. Melting eight pairs again in r²SCAN moved their mean barriers by up to 0.7 eV, and the standard errors leave that out.", "A stack has a gap if r²SCAN gives it over 0.3 eV at its one k-point. The others are averaged in, and the mean is unsound if they are the majority.", "By our own rule, a cell is partly crystallised if its cations' strongest Bragg peak is over half a perfect crystal's. Glassy ones have 0.15 to 0.4 of it, and some lie between.", "The hybrid's gaps of these glasses can miss those of real films by about 2 eV either way. Silica's is 9.9 eV against a measured 8.9 (Afanas'ev and Stesmans, 2000)."], "against_photoemission": "This very pair wasn't compared. In the check's HfO₂ on InGaAs₂, the insulator's conduction edge over the channel's valence edge is within 0.1 eV of one group's measured value, and the barrier for holes is 0.55 eV above what follows from that group's gap of the insulator. This design may miss by another amount.", "this_stack": {"electron_barrier_ev": 3.253, "hole_barrier_ev": 3.128, "r2scan_gap_at_one_k_point_ev": 1.292}, "mean_of_all_stacks": {"electron_barrier_ev": 3.303, "hole_barrier_ev": 3.077, "percent_with_a_gap": 100.0}, "partly_crystallised": false, "strongest_bragg_peak_of_the_cations": 0.232, "mean_atom_of_the_channel_faces": {"bonds_to_insulator_anions": 2.25, "bonds_to_insulator_cations": 0.0, "bonds_along_the_face": 0.0, "share_with_under_four_bonds": 0.0}, "largest_force_left_ev_angstrom": 0.175, "quench_ps": 13.8, "structure_from_learned_potential": {"lattice_angstrom": [[11.782, 0.0, 0.0], [0.0, 11.782, 0.0], [0.0, 0.0, 31.942]], "sites_fractional": [["Ga", 0.0161, 0.0022, 0.4603], ["In", 0.22, 0.2102, 0.4626], ["Ga", 0.9836, 0.5018, 0.4608], ["In", 0.2109, 0.7127, 0.4576], ["Ga", 0.5519, 0.0472, 0.4518], ["In", 0.7897, 0.2896, 0.4632], ["Ga", 0.4914, 0.5076, 0.4605], ["In", 0.6844, 0.7302, 0.4582], ["As", 0.1085, 0.3677, 0.4184], ["As", 0.3919, 0.1384, 0.4162], ["As", 0.1144, 0.8696, 0.4129], ["As", 0.3795, 0.6286, 0.4138], ["As", 0.6213, 0.3837, 0.4185], ["As", 0.8966, 0.1355, 0.4167], ["As", 0.6199, 0.8848, 0.4069], ["As", 0.8713, 0.6359, 0.4188], ["Ga", 0.0033, 0.2515, 0.3678], ["In", 0.257, 0.0007, 0.3704], ["Ga", 0.9948, 0.749, 0.3687], ["In", 0.2457, 0.4943, 0.3702], ["Ga", 0.5056, 0.2584, 0.3693], ["In", 0.7647, 0.0117, 0.3678], ["Ga", 0.4968, 0.7528, 0.3669], ["In", 0.752, 0.5037, 0.3693], ["As", 0.1151, 0.125, 0.3227], ["As", 0.385, 0.375, 0.3227], ["As", 0.1151, 0.625, 0.3227], ["As", 0.385, 0.875, 0.3227], ["As", 0.6151, 0.125, 0.3227], ["As", 0.885, 0.375, 0.3227], ["As", 0.6151, 0.625, 0.3227], ["As", 0.885, 0.875, 0.3227], ["Ga", 0.0, 0.0, 0.2766], ["In", 0.25, 0.25, 0.2766], ["Ga", 0.0, 0.5, 0.2766], ["In", 0.25, 0.75, 0.2766], ["Ga", 0.5, 0.0, 0.2766], ["In", 0.75, 0.25, 0.2766], ["Ga", 0.5, 0.5, 0.2766], ["In", 0.75, 0.75, 0.2766], ["As", 0.1151, 0.375, 0.2305], ["As", 0.385, 0.125, 0.2305], ["As", 0.1151, 0.875, 0.2305], ["As", 0.385, 0.625, 0.2305], ["As", 0.6151, 0.375, 0.2305], ["As", 0.885, 0.125, 0.2305], ["As", 0.6151, 0.875, 0.2305], ["As", 0.885, 0.625, 0.2305], ["Ga", 0.0, 0.25, 0.1844], ["In", 0.25, 0.0, 0.1844], ["Ga", 0.0, 0.75, 0.1844], ["In", 0.25, 0.5, 0.1844], ["Ga", 0.5, 0.25, 0.1844], ["In", 0.75, 0.0, 0.1844], ["Ga", 0.5, 0.75, 0.1844], ["In", 0.75, 0.5, 0.1844], ["As", 0.1151, 0.125, 0.1383], ["As", 0.385, 0.375, 0.1383], ["As", 0.1151, 0.625, 0.1383], ["As", 0.385, 0.875, 0.1383], ["As", 0.6151, 0.125, 0.1383], ["As", 0.885, 0.375, 0.1383], ["As", 0.6151, 0.625, 0.1383], ["As", 0.885, 0.875, 0.1383], ["Ga", 0.008, 0.9956, 0.0933], ["In", 0.2463, 0.2529, 0.0894], ["Ga", 0.0003, 0.5039, 0.0913], ["In", 0.249, 0.7502, 0.0889], ["Ga", 0.5001, 0.0043, 0.0928], ["In", 0.7493, 0.2529, 0.0916], ["Ga", 0.5008, 0.502, 0.0895], ["In", 0.7443, 0.754, 0.0919], ["As", 0.1047, 0.3789, 0.043], ["As", 0.4052, 0.1407, 0.0451], ["As", 0.129, 0.8902, 0.0409], ["As", 0.3794, 0.62, 0.0402], ["As", 0.6307, 0.3899, 0.0412], ["As", 0.8836, 0.1135, 0.0522], ["As", 0.5967, 0.8701, 0.0472], ["As", 0.8876, 0.6366, 0.0458], ["Ga", 0.984, 0.2352, 0.0035], ["In", 0.291, 0.0092, 0.9961], ["Ga", 0.9872, 0.7785, 0.0016], ["In", 0.2804, 0.4539, 0.9968], ["Ga", 0.5126, 0.2778, 0.9933], ["In", 0.7569, 0.9736, 0.0102], ["Ga", 0.487, 0.7477, 0.9917], ["In", 0.7337, 0.5504, 0.9957], ["Si", 0.1368, 0.6832, 0.9234], ["Hf", 0.7645, 0.208, 0.9263], ["O", 0.7693, 0.6405, 0.5919], ["O", 0.1911, 0.1041, 0.6838], ["O", 0.4582, 0.9829, 0.897], ["O", 0.797, 0.1202, 0.7951], ["O", 0.9686, 0.3141, 0.8362], ["Hf", 0.0117, 0.0856, 0.8648], ["O", 0.5235, 0.944, 0.4907], ["O", 0.7057, 0.7665, 0.5238], ["O", 0.9547, 0.328, 0.5696], ["O", 0.1953, 0.5728, 0.7225], ["Hf", 0.7571, 0.9799, 0.614], ["O", 0.0325, 0.6896, 0.9561], ["O", 0.9548, 0.2886, 0.649], ["Hf", 0.595, 0.6518, 0.555], ["Hf", 0.1362, 0.8478, 0.8554], ["O", 0.9466, 0.3403, 0.733], ["O", 0.3022, 0.1324, 0.9421], ["Si", 0.2462, 0.2129, 0.6555], ["Hf", 0.3319, 0.3784, 0.5442], ["Hf", 0.2929, 0.8204, 0.569], ["O", 0.6163, 0.1453, 0.859], ["O", 0.394, 0.4191, 0.4901], ["O", 0.1526, 0.3046, 0.6864], ["Hf", 0.2123, 0.0984, 0.5651], ["Hf", 0.8685, 0.8158, 0.5334], ["O", 0.6792, 0.3326, 0.714], ["O", 0.8298, 0.1682, 0.6985], ["O", 0.2058, 0.5605, 0.9279], ["O", 0.2354, 0.4949, 0.637], ["Hf", 0.8349, 0.9253, 0.9171], ["Hf", 0.3226, 0.83, 0.7858], ["Hf", 0.0721, 0.3931, 0.6208], ["O", 0.1553, 0.8281, 0.7955], ["O", 0.2665, 0.2266, 0.5264], ["O", 0.4529, 0.5236, 0.5691], ["O", 0.7735, 0.3642, 0.8011], ["Si", 0.1353, 0.4436, 0.9121], ["O", 0.7645, 0.5754, 0.9308], ["Hf", 0.485, 0.1461, 0.633], ["O", 0.7624, 0.394, 0.6122], ["O", 0.4546, 0.7751, 0.5514], ["O", 0.783, 0.3286, 0.8828], ["O", 0.9672, 0.9834, 0.815], ["Hf", 0.9061, 0.6057, 0.898], ["O", 0.853, 0.0936, 0.8868], ["Si", 0.8452, 0.3845, 0.8435], ["O", 0.3996, 0.8652, 0.6299], ["O", 0.843, 0.1784, 0.5229], ["O", 0.7643, 0.0553, 0.9543], ["O", 0.9843, 0.0281, 0.6585], ["O", 0.0056, 0.4745, 0.9185], ["O", 0.5805, 0.8268, 0.6851], ["Si", 0.9285, 0.1927, 0.5653], ["Hf", 0.5842, 0.3846, 0.5903], ["O", 0.667, 0.4942, 0.5488], ["O", 0.1737, 0.8368, 0.6682], ["O", 0.3152, 0.0731, 0.7904], ["Si", 0.6709, 0.0798, 0.8186], ["Si", 0.1817, 0.203, 0.9426], ["O", 0.7014, 0.0153, 0.551], ["O", 0.5683, 0.6218, 0.4898], ["O", 0.9167, 0.9123, 0.489], ["Hf", 0.7994, 0.2719, 0.7516], ["O", 0.1912, 0.3465, 0.9427], ["O", 0.1104, 0.5741, 0.4838], ["O", 0.7861, 0.6695, 0.7023], ["O", 0.1636, 0.4092, 0.8642], ["O", 0.4117, 0.4841, 0.7231], ["O", 0.6566, 0.7792, 0.7761], ["O", 0.5289, 0.6831, 0.6202], ["O", 0.5032, 0.0868, 0.5776], ["O", 0.8688, 0.5195, 0.8479], ["O", 0.3336, 0.9735, 0.5457], ["Hf", 0.6552, 0.7197, 0.9142], ["Hf", 0.7233, 0.816, 0.7221], ["Hf", 0.09, 0.4246, 0.7244], ["O", 0.6735, 0.8756, 0.9274], ["Si", 0.2582, 0.1226, 0.8321], ["O", 0.0047, 0.7254, 0.6424], ["O", 0.1351, 0.0713, 0.4864], ["O", 0.1179, 0.1639, 0.9851], ["O", 0.4532, 0.234, 0.7393], ["Hf", 0.3961, 0.5603, 0.6288], ["O", 0.8328, 0.9323, 0.7457], ["O", 0.4782, 0.707, 0.9285], ["O", 0.187, 0.0187, 0.8546], ["O", 0.3715, 0.2685, 0.6642], ["O", 0.3533, 0.1885, 0.8592], ["O", 0.4826, 0.9002, 0.7964], ["O", 0.5836, 0.216, 0.9438], ["Hf", 0.7652, 0.2431, 0.6491], ["Si", 0.8967, 0.0242, 0.7751], ["O", 0.362, 0.6807, 0.763], ["O", 0.8271, 0.7599, 0.8909], ["O", 0.7993, 0.8515, 0.6557], ["O", 0.8833, 0.8729, 0.9753], ["O", 0.0086, 0.9333, 0.893], ["O", 0.6559, 0.2534, 0.5553], ["O", 0.0374, 0.5135, 0.6711], ["Hf", 0.5169, 0.9427, 0.5498], ["O", 0.1488, 0.2072, 0.822], ["Hf", 0.8411, 0.6905, 0.6457], ["O", 0.0422, 0.1202, 0.5635], ["O", 0.1843, 0.4555, 0.5572], ["O", 0.3106, 0.8173, 0.8505], ["Hf", 0.8402, 0.4744, 0.5643], ["O", 0.4497, 0.0504, 0.685], ["O", 0.161, 0.9321, 0.5897], ["O", 0.3345, 0.9227, 0.7315], ["O", 0.4365, 0.3021, 0.5837], ["O", 0.9922, 0.5299, 0.5896], ["O", 0.1822, 0.2543, 0.6109], ["O", 0.9048, 0.8955, 0.5863], ["O", 0.6137, 0.8765, 0.6038], ["O", 0.6327, 0.6895, 0.9801], ["O", 0.0964, 0.184, 0.9042], ["O", 0.6863, 0.9465, 0.8302], ["Hf", 0.0081, 0.1675, 0.6927], ["O", 0.5161, 0.4648, 0.6471], ["Si", 0.5987, 0.842, 0.8163], ["Hf", 0.505, 0.3522, 0.7018], ["O", 0.2135, 0.7418, 0.5221], ["Si", 0.5295, 0.813, 0.639], ["O", 0.597, 0.0942, 0.7765], ["O", 0.9609, 0.6816, 0.5329], ["O", 0.8737, 0.4354, 0.4978], ["O", 0.1284, 0.4061, 0.7841], ["Si", 0.3348, 0.5966, 0.7255], ["Hf", 0.04, 0.8949, 0.6309], ["O", 0.8727, 0.2713, 0.9658], ["Hf", 0.1577, 0.6434, 0.6613], ["Si", 0.1033, 0.3391, 0.8267], ["O", 0.6657, 0.0877, 0.6451], ["O", 0.9802, 0.1112, 0.7504], ["Si", 0.7045, 0.1443, 0.531], ["O", 0.2158, 0.7947, 0.9202], ["O", 0.0698, 0.6885, 0.8777], ["O", 0.5916, 0.2785, 0.6441], ["O", 0.3081, 0.0979, 0.6224], ["O", 0.2111, 0.6844, 0.5993], ["O", 0.3406, 0.6618, 0.6785], ["O", 0.6585, 0.1426, 0.4821], ["Hf", 0.2975, 0.9596, 0.6736], ["Hf", 0.3886, 0.8338, 0.908], ["O", 0.8396, 0.1425, 0.6011], ["Hf", 0.4751, 0.1417, 0.8982], ["O", 0.5777, 0.7617, 0.8565], ["Hf", 0.1122, 0.6089, 0.5479], ["Hf", 0.4472, 0.0701, 0.7512], ["O", 0.3869, 0.8708, 0.9721], ["O", 0.4067, 0.3653, 0.9699]]}, "structure_after_r2scan": {"lattice_angstrom": [[11.782, 0.0, 0.0], [0.0, 11.782, 0.0], [0.0, 0.0, 31.942]], "sites_fractional": [["Ga", 0.0122, 0.992, 0.4591], ["In", 0.215, 0.2125, 0.461], ["Ga", 0.9653, 0.4994, 0.4614], ["In", 0.2001, 0.696, 0.4585], ["Ga", 0.5404, 0.0363, 0.4529], ["In", 0.7789, 0.2789, 0.4661], ["Ga", 0.4894, 0.4988, 0.4597], ["In", 0.6163, 0.7581, 0.4671], ["As", 0.1004, 0.3681, 0.4187], ["As", 0.385, 0.1334, 0.4168], ["As", 0.1128, 0.8601, 0.4132], ["As", 0.3784, 0.6279, 0.4149], ["As", 0.6208, 0.3772, 0.4186], ["As", 0.8966, 0.1352, 0.4188], ["As", 0.6195, 0.8879, 0.4039], ["As", 0.8614, 0.6441, 0.4221], ["Ga", 0.0014, 0.2506, 0.3674], ["In", 0.2527, 0.996, 0.3705], ["Ga", 0.9882, 0.7412, 0.3695], ["In", 0.2441, 0.4925, 0.3702], ["Ga", 0.5029, 0.2551, 0.3696], ["In", 0.7696, 0.0156, 0.3673], ["Ga", 0.4951, 0.7508, 0.3658], ["In", 0.7541, 0.5057, 0.371], ["As", 0.1151, 0.125, 0.3227], ["As", 0.385, 0.375, 0.3227], ["As", 0.1151, 0.625, 0.3227], ["As", 0.385, 0.875, 0.3227], ["As", 0.6151, 0.125, 0.3227], ["As", 0.885, 0.375, 0.3227], ["As", 0.6151, 0.625, 0.3227], ["As", 0.885, 0.875, 0.3227], ["Ga", 0.0, 0.0, 0.2766], ["In", 0.25, 0.25, 0.2766], ["Ga", 0.0, 0.5, 0.2766], ["In", 0.25, 0.75, 0.2766], ["Ga", 0.5, 0.0, 0.2766], ["In", 0.75, 0.25, 0.2766], ["Ga", 0.5, 0.5, 0.2766], ["In", 0.75, 0.75, 0.2766], ["As", 0.1151, 0.375, 0.2305], ["As", 0.385, 0.125, 0.2305], ["As", 0.1151, 0.875, 0.2305], ["As", 0.385, 0.625, 0.2305], ["As", 0.6151, 0.375, 0.2305], ["As", 0.885, 0.125, 0.2305], ["As", 0.6151, 0.875, 0.2305], ["As", 0.885, 0.625, 0.2305], ["Ga", 0.0, 0.25, 0.1844], ["In", 0.25, 0.0, 0.1844], ["Ga", 0.0, 0.75, 0.1844], ["In", 0.25, 0.5, 0.1844], ["Ga", 0.5, 0.25, 0.1844], ["In", 0.75, 0.0, 0.1844], ["Ga", 0.5, 0.75, 0.1844], ["In", 0.75, 0.5, 0.1844], ["As", 0.1151, 0.125, 0.1383], ["As", 0.385, 0.375, 0.1383], ["As", 0.1151, 0.625, 0.1383], ["As", 0.385, 0.875, 0.1383], ["As", 0.6151, 0.125, 0.1383], ["As", 0.885, 0.375, 0.1383], ["As", 0.6151, 0.625, 0.1383], ["As", 0.885, 0.875, 0.1383], ["Ga", 0.0109, 0.9938, 0.0942], ["In", 0.2461, 0.2511, 0.0888], ["Ga", 0.0005, 0.5023, 0.0917], ["In", 0.2502, 0.7485, 0.0889], ["Ga", 0.5018, 0.0019, 0.0925], ["In", 0.7478, 0.2528, 0.0921], ["Ga", 0.4997, 0.5005, 0.0891], ["In", 0.7447, 0.7516, 0.0925], ["As", 0.1006, 0.3748, 0.0432], ["As", 0.4007, 0.1332, 0.0448], ["As", 0.1305, 0.8906, 0.0422], ["As", 0.3761, 0.6148, 0.0403], ["As", 0.6257, 0.3829, 0.0415], ["As", 0.8802, 0.1074, 0.0553], ["As", 0.5917, 0.8608, 0.0482], ["As", 0.886, 0.6315, 0.0471], ["Ga", 0.9781, 0.2263, 0.0061], ["In", 0.2959, 0.9949, 0.9942], ["Ga", 0.9905, 0.7737, 0.0053], ["In", 0.2714, 0.4516, 0.996], ["Ga", 0.5018, 0.2691, 0.9947], ["In", 0.7595, 0.9604, 0.0147], ["Ga", 0.4826, 0.7369, 0.99], ["In", 0.7335, 0.5402, 0.9975], ["Si", 0.1394, 0.6674, 0.9278], ["Hf", 0.7514, 0.1932, 0.9319], ["O", 0.7475, 0.6202, 0.5971], ["O", 0.1629, 0.1062, 0.6783], ["O", 0.4473, 0.9796, 0.8983], ["O", 0.7584, 0.1185, 0.7919], ["O", 0.945, 0.2829, 0.8406], ["Hf", 0.9906, 0.0772, 0.8643], ["O", 0.5204, 0.9151, 0.4884], ["O", 0.6854, 0.7602, 0.5293], ["O", 0.9227, 0.31, 0.5721], ["O", 0.1441, 0.582, 0.7238], ["Hf", 0.7356, 0.9545, 0.6153], ["O", 0.062, 0.6787, 0.9683], ["O", 0.9156, 0.2714, 0.6493], ["Hf", 0.5799, 0.6363, 0.5598], ["Hf", 0.1268, 0.8352, 0.8617], ["O", 0.8688, 0.3802, 0.7368], ["O", 0.2911, 0.1235, 0.9426], ["Si", 0.2279, 0.1913, 0.6446], ["Hf", 0.3335, 0.3679, 0.5415], ["Hf", 0.2782, 0.8076, 0.5687], ["O", 0.592, 0.1438, 0.8582], ["O", 0.392, 0.4045, 0.487], ["O", 0.077, 0.3214, 0.695], ["Hf", 0.1902, 0.0694, 0.5496], ["Hf", 0.853, 0.8082, 0.5306], ["O", 0.5978, 0.3493, 0.7305], ["O", 0.7818, 0.1847, 0.7006], ["O", 0.2025, 0.5406, 0.9282], ["O", 0.1814, 0.4902, 0.6422], ["Hf", 0.8245, 0.9121, 0.9194], ["Hf", 0.2893, 0.8346, 0.7849], ["Hf", 0.0346, 0.3856, 0.6299], ["O", 0.1265, 0.8158, 0.8019], ["O", 0.2517, 0.2213, 0.5266], ["O", 0.4417, 0.5079, 0.5713], ["O", 0.7388, 0.3412, 0.8097], ["Si", 0.1228, 0.4285, 0.9133], ["O", 0.7595, 0.5604, 0.9323], ["Hf", 0.4692, 0.14, 0.6296], ["O", 0.7388, 0.3896, 0.6174], ["O", 0.4394, 0.7598, 0.5523], ["O", 0.77, 0.3183, 0.8906], ["O", 0.9314, 0.992, 0.814], ["Hf", 0.8963, 0.5874, 0.8966], ["O", 0.8369, 0.081, 0.891], ["Si", 0.8244, 0.3601, 0.8477], ["O", 0.3754, 0.8528, 0.6303], ["O", 0.8187, 0.1644, 0.5236], ["O", 0.7532, 0.0383, 0.9584], ["O", 0.955, 0.0172, 0.6598], ["O", 0.9962, 0.4673, 0.9237], ["O", 0.555, 0.813, 0.6863], ["Si", 0.9075, 0.1742, 0.565], ["Hf", 0.5604, 0.3839, 0.5991], ["O", 0.6477, 0.4764, 0.5516], ["O", 0.1446, 0.8346, 0.6662], ["O", 0.287, 0.0423, 0.7925], ["Si", 0.6365, 0.0793, 0.8162], ["Si", 0.1674, 0.1892, 0.9435], ["O", 0.6806, 0.9982, 0.552], ["O", 0.551, 0.6119, 0.4946], ["O", 0.911, 0.9117, 0.4899], ["Hf", 0.737, 0.2843, 0.752], ["O", 0.1797, 0.3313, 0.9432], ["O", 0.0967, 0.5591, 0.4865], ["O", 0.7699, 0.6581, 0.7071], ["O", 0.1376, 0.3931, 0.8647], ["O", 0.3499, 0.4722, 0.7292], ["O", 0.6372, 0.7671, 0.7778], ["O", 0.4947, 0.6649, 0.6228], ["O", 0.4816, 0.0668, 0.5756], ["O", 0.8632, 0.4936, 0.8485], ["O", 0.3208, 0.9529, 0.5397], ["Hf", 0.6486, 0.703, 0.9163], ["Hf", 0.7007, 0.8033, 0.7223], ["Hf", 0.0193, 0.4417, 0.7305], ["O", 0.6631, 0.8595, 0.9279], ["Si", 0.2368, 0.107, 0.833], ["O", 0.9814, 0.7269, 0.6353], ["O", 0.1343, 0.0609, 0.4875], ["O", 0.1083, 0.1527, 0.9872], ["O", 0.3834, 0.2215, 0.74], ["Hf", 0.3433, 0.5496, 0.6248], ["O", 0.7999, 0.9301, 0.7451], ["O", 0.4746, 0.6881, 0.9296], ["O", 0.1643, 0.0086, 0.8576], ["O", 0.3413, 0.2546, 0.6601], ["O", 0.3334, 0.1744, 0.8583], ["O", 0.4579, 0.8887, 0.7904], ["O", 0.5701, 0.2034, 0.9459], ["Hf", 0.7427, 0.2241, 0.6423], ["Si", 0.8599, 0.0273, 0.7736], ["O", 0.319, 0.6825, 0.7617], ["O", 0.817, 0.7428, 0.8918], ["O", 0.7798, 0.8275, 0.656], ["O", 0.8815, 0.8594, 0.9771], ["O", 0.9911, 0.9194, 0.8921], ["O", 0.6484, 0.2326, 0.5687], ["O", 0.9729, 0.5342, 0.6722], ["Hf", 0.506, 0.9237, 0.5493], ["O", 0.1304, 0.1942, 0.8218], ["Hf", 0.8318, 0.6568, 0.6504], ["O", 0.025, 0.1084, 0.5615], ["O", 0.2121, 0.4705, 0.5594], ["O", 0.3012, 0.8211, 0.8489], ["Hf", 0.8189, 0.4566, 0.5655], ["O", 0.4214, 0.0456, 0.6814], ["O", 0.1431, 0.9193, 0.5857], ["O", 0.2973, 0.921, 0.728], ["O", 0.4304, 0.285, 0.5832], ["O", 0.9776, 0.5115, 0.5878], ["O", 0.1458, 0.2646, 0.6151], ["O", 0.8813, 0.8885, 0.5838], ["O", 0.5896, 0.8554, 0.6051], ["O", 0.6319, 0.6796, 0.9814], ["O", 0.0786, 0.1688, 0.9064], ["O", 0.6517, 0.9458, 0.827], ["Hf", 0.9806, 0.161, 0.6921], ["O", 0.4568, 0.451, 0.6497], ["Si", 0.5702, 0.8372, 0.8141], ["Hf", 0.4444, 0.3469, 0.7059], ["O", 0.1989, 0.7282, 0.5229], ["Si", 0.503, 0.7951, 0.6404], ["O", 0.5547, 0.1021, 0.7765], ["O", 0.9494, 0.6793, 0.5351], ["O", 0.859, 0.4258, 0.4994], ["O", 0.0794, 0.3947, 0.7857], ["Si", 0.2864, 0.592, 0.7267], ["Hf", 0.0152, 0.8941, 0.6265], ["O", 0.8579, 0.2587, 0.9714], ["Hf", 0.1203, 0.6461, 0.6625], ["Si", 0.0755, 0.3218, 0.8276], ["O", 0.641, 0.0717, 0.6416], ["O", 0.9461, 0.1113, 0.7483], ["Si", 0.6811, 0.1322, 0.5362], ["O", 0.2237, 0.7729, 0.9184], ["O", 0.0568, 0.6757, 0.8857], ["O", 0.5695, 0.2715, 0.6507], ["O", 0.2815, 0.0904, 0.6137], ["O", 0.2008, 0.6745, 0.6015], ["O", 0.3035, 0.6461, 0.6784], ["O", 0.6259, 0.1384, 0.4888], ["Hf", 0.2712, 0.9535, 0.6699], ["Hf", 0.3986, 0.8198, 0.902], ["O", 0.8262, 0.1143, 0.6007], ["Hf", 0.4574, 0.1378, 0.8985], ["O", 0.5421, 0.7693, 0.8582], ["Hf", 0.0994, 0.5971, 0.5492], ["Hf", 0.4115, 0.0634, 0.7485], ["O", 0.3908, 0.8597, 0.9688], ["O", 0.3995, 0.3614, 0.9716]]}, "definitions": "The barrier for holes is the channel's valence edge less the insulator's, and that for electrons is the insulator's conduction edge less the channel's. By our own rule, the glass's valence edge passes over one filled level for every 20 anions, which in oxides usually puts it 0.2 to 0.7 eV under the highest, and with nitrogen can put it further. Its conduction edge passes over up to as many empty levels that are spread over fewer than ten atoms.", "run_times": ["r²SCAN and HSE06 on the channel's crystal in our DFT code (8 atoms): 279 s on 16 vCPUs (AMD EPYC).", "melt, quench and vibrations of the glass with PET-MAD, 6 runs (102 atoms): 1,969 to 2,621 s each on 4 vCPUs (AMD EPYC).", "r²SCAN relaxation of the glass in our DFT code, 6 runs (102 atoms): 174 to 953 s each on 16 vCPUs (AMD EPYC, Intel Xeon).", "levels of the glass in our DFT code, once with HSE06 and twice with dielectric-dependent PBE0, 6 runs (102 atoms): 341 to 704 s each on 16 vCPUs (AMD EPYC, Intel Xeon).", "melt and quench of the insulator on the channel with PET-MAD, 10 runs (241 atoms): 587 to 2,357 s each on 16 vCPUs (AMD EPYC, Intel Xeon).", "r²SCAN relaxation of the stack in our DFT code, 10 runs (241 atoms): 244 to 782 s each on 16 vCPUs (AMD EPYC, Intel Xeon)."]}